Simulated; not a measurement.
{"formula": "Ca4SnP", "space_group": "P4/mmm", "property": "orbital make-up of the electronic states", "method": {"name": "r²SCAN, with Löwdin's projections of the states", "program": "our DFT code", "known_error": "In our tests on 61 crystals, our DFT code and VASP agreed within 0.05 eV on a centre and 1 point on a share nine times in ten, but another choice of orbitals often changes a share by 10 to 60% of itself, and typically moves a centre by 0.1 eV, or by 0.3 for an early metal's d and 0.7 for a metal's p."}, "notes": ["Our DFT code projects the states on free atoms' orbitals, made orthogonal by Löwdin's method, and our own script averages over energy, so counts and shares are approximate.", "A shell's centre is the mean energy of the middle 80% of its filled states, over all its element's atoms, and its marks are the means around their 10% and 90% points. Its count includes its share of the bonds, so a formally empty shell has one too.", "Energies are from the Fermi level, and states are counted down to −17 eV. A shell may have gaps between its marks, so its centre is a mean and needn't be a level. Weight in a distant band can pull a mark far out, and the centre too.", "Densities of states are of both spins, and are converged to about 5%, except beside narrow peaks and in dips. Those at the Fermi level are averaged over about 0.1 eV, so beside a steep edge they take in its tail.", "The rest of the states lies in shells that aren't named, such as most elements' outer s, or in no orbital, as between the atoms. Most metals' empty p shells aren't projected on, so their neighbours' counts and shares take in part of that weight.", "The empty d shell of Ca is projected on for the shares, and not for the counts.", "The d shell of Ca is wide enough to take in part of the neighbours' states, so its weight at the Fermi level can be too high.", "These states are calculated without spin–orbit coupling, which would split Sn 5p."], "values": {"filled_shells": {"Sn 5s": {"electrons_per_atom": 1.7, "centre_eV": -7.3, "lower_mark_eV": -7.5, "upper_mark_eV": -6.2}, "Sn 5p": {"electrons_per_atom": 4.6, "centre_eV": -1.69, "lower_mark_eV": -2.6, "upper_mark_eV": -1.1}, "P 3p": {"electrons_per_atom": 4.9, "centre_eV": -3.11, "lower_mark_eV": -3.6, "upper_mark_eV": -2.1}}, "states_at_the_fermi_level_per_eV_per_atom": 0.19, "mean_states_per_eV_per_atom_in_ranges_from_the_fermi_level": {"−1.5 to 0 eV": 0.31, "−0.3 to 0 eV": 0.38, "0 to 0.3 eV": 0.17, "0 to 1.5 eV": 0.56}, "shares_at_the_fermi_level_percent": {"Ca 3d": 74, "Sn 5p": 3, "P 3p": 2, "Sn 5s": 1, "the rest": 19}, "states_at_the_fermi_level_per_eV_per_atom_of_its_element": {"Ca 3d": 0.22, "Sn 5s": 0.009, "Sn 5p": 0.038, "P 3p": 0.024}}, "structure": {"cell": {"a": 5.07, "c": 7.211}, "sites": [["Ca", "4i", 0, 0.5, 0.2652], ["Sn", "1a", 0, 0, 0], ["P", "1d", 0.5, 0.5, 0.5]], "relaxed_in": "r²SCAN", "starting_structure": "a calculated one from the Alexandria database"}, "ground_state": {"method": "r²SCAN", "program": "our DFT code", "energy_above_hull_meV_per_atom": null, "magnetic_order": "antiferromagnetic"}, "notes_on_the_results": {"notes": ["Within 1.5 eV of the Fermi level the density of states, per eV and atom and averaged over about 0.1 eV, is highest (1.05) at the upper end of that range. Within 1.5 eV of the Fermi level it is lowest (0.009) at −0.75 eV.", "The remaining notes are on the crystal's structure and ground state.", "The spin density's absolute value adds up to 0.50 μB per formula unit, and the moments within atomic spheres, without their signs, to 0.04. Before it's relaxed, this state lies 5.4 meV per atom below the one without spin, and 4.9 on a finer k-mesh. DFT often gives a metal weak moments that the real one lacks, so this one's may not be real.", "The energy above the hull has no value, since the competing phases weren't searched for spins that no one atom holds, which could lower them too. The crystal's state without spin lies at least 64 meV per atom above the hull, by our list of measured and predicted phases in the same method, and perhaps much more."]}, "run_times": {"this_property": ["Our DFT code, r²SCAN single point with density of states, 2 runs (12 atoms, 175 k-points, 832-point k-mesh for the density of states, spin-polarised): 4.4 to 5.5 min each on 4 vCPUs (Intel Xeon).", "Of these, the runs added for the analysis of the shells (methods run: r²SCAN) used 22 vCPU-minutes.", "Of these, the runs added for the analysis of the Fermi level (methods run: r²SCAN) used 18 vCPU-minutes.", "A calculation may also rest on runs that weren't added for it."]}}